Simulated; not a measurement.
{"formula": "GeSi64", "space_group": "P-43m", "property": "Bader charges", "method": {"name": "r²SCAN, with Bader's analysis of the density", "program": "our DFT code", "known_error": "In our tests on over 100 crystals, our DFT code's and VASP's mean charges of an element differed by 0.01 e in the median, and by about 0.3 e at most, in perchlorates, where our DFT code's match a calculation with all the electrons."}, "notes": ["Sites are numbered by element in the order of the structure's list, and are given only where an element's atoms differ by 0.05 e or more.", "A Bader charge is not an oxidation state: in a salt it's usually smaller, and in an alloy it also counts how the atoms share the space.", "Our own script averages the atoms' charges, and gives any maximum of the density on a bond between two like atoms of a non-metal or metalloid to those atoms.", "Electrons between the atoms, as in an electride, count as an atom's unless the density has a maximum there."], "structure": {"cell": {"a": 10.92}, "sites": [["Ge", "1a", 0, 0, 0], ["Si", "4e", 0.1324, 0.1324, 0.1324], ["Si", "4e", 0.2563, 0.2563, 0.2563], ["Si", "4e", 0.6249, 0.6249, 0.6249], ["Si", "4e", 0.7496, 0.7496, 0.7496], ["Si", "6f", 0.2546, 0, 0], ["Si", "6g", 0.2504, 0.5, 0.5], ["Si", "12h", 0.2504, 0.5, 0], ["Si", "12i", 0.1264, 0.1264, 0.6239], ["Si", "12i", 0.3765, 0.3765, 0.1245]], "relaxed_in": "r²SCAN", "starting_structure": "a calculated one from the Open Quantum Materials Database"}, "values": {"mean_charges_e": {"Ge": 0.14, "Si": 0.0}, "charges_of_unlike_sites_e": {"Si1": -0.11, "Si2": -0.01, "Si3": 0.01, "Si4": 0.03, "Si5": -0.09, "Si6": 0.02, "Si7": 0.02, "Si8": 0.02, "Si9": 0.02}, "mean_basin_volumes_Å3": {"Ge": 16.0, "Si": 20.1}}, "ground_state": {"method": "r²SCAN", "program": "our DFT code", "energy_above_hull_meV_per_atom": 70, "magnetic_order": "none"}, "notes_on_the_results": {"notes": ["The remaining notes are on the crystal's structure and ground state.", "The ground state's Fermi level lies about 0.3 eV above a gap of about 0.8 eV, with 2 electrons between them for every 65 atoms."]}, "run_times": {"this_property": ["Our DFT code, r²SCAN single point with Bader charges (65 atoms, 256 k-points): 95 s on 16 vCPUs (AMD EPYC)."]}}